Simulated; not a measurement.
{"formula": "ThCo2Ge2", "space_group": "I4/mmm", "property": "optical response and colour of a metal", "method": {"name": "r²SCAN", "program": "dft", "known_error": "In our tests on 21 metals, its reflectance near 633 nm missed the measured one by 4 percentage points in the median, but by 19 to 28 in copper, TiN and AuAl₂, and in an earlier test by 38 in VN."}, "notes": ["The spectrum is that of independent particles, without local fields or spin–orbit coupling. The free electrons' damping isn't calculated, but taken as 0.1 eV. The transitions between bands are smeared by 0.1 eV, and their lifetimes, which would smooth peaks and dips, are left out.", "A reflectance is a flat surface's at normal incidence, and the colour is that of its mirror reflection in daylight. They and ε are means over polarisations. The film is free-standing and has that mean ε, and the sunlight is AM1.5G. The sphere is far smaller than the wavelength, and a value for a range is a mean over photon energy. The dip is the lowest clear local minimum from 390 to 750 nm, and its place is only rough.", "These are the figures of the magnetic order that is given, and can change much with that order. The plasma energy and colour can be far off if the moments are false.", "The lowest plasmon is taken as the first energy at which ε₁ rises through zero with an ε₂ under 2, or under 5 if that zero is sharp. The strongest peak of energy loss can lie far higher. Over 8 eV ε₁ often grazes zero, so the plasmon can be many eV wide, and another zero could have counted. Its energy hasn't been tested against measurement.", "The remaining notes are on the crystal's structure and ground state.", "r²SCAN can give a metal moments that are too large, or that the real one lacks, and can choose the wrong order."], "caution": "The crystal's structure or ground state is in some doubt; see the notes after the results.", "structure": {"cell": {"a": 4.163, "c": 9.624}, "sites": [["Th", "2a", 0, 0, 0], ["Co", "4d", 0, 0.5, 0.25], ["Ge", "4e", 0, 0, 0.3638]], "relaxed_in": "r²SCAN", "starting_structure": "a calculated one from the Materials Project"}, "values": {"unscreened_plasma_energy_of_free_electrons_eV": 4.37, "least_unscreened_plasma_energy_over_polarisations_eV": 3.89, "polarisation_of_plasmon_and_onset": "along c", "lowest_plasmon_eV": 16.41, "interband_onset_eV": null, "reflectance_percent": {"450 nm": 41, "550 nm": 42, "633 nm": 41, "650 nm": 41}, "permittivity_at_633_nm": {"ε1": 7.9, "ε2": 13}, "dip_in_reflectance": {"wavelength_nm": 720, "reflectance_percent": 38}, "interband_ε2": {"0.5 eV": 32, "0.75 eV": 17, "1 eV": 12, "1.25 eV": 14, "1.5 eV": 12, "2 eV": 13, "3 eV": 12, "5 eV": 12}, "colour_CIELAB": {"L*": 71, "a*": -2, "b*": 1, "C*": 2}, "sunlight_absorbed_by_an_opaque_piece_percent": 52, "daylight_through_a_10_nm_film_percent": 31, "width_of_hyperbolic_range_eV": 0.0, "absorption_of_a_small_sphere_in_water_um2_per_um3": {"400 to 700 nm": 13, "700 to 1350 nm": 8.5}, "mean_interband_ε2_from_800_to_2500_nm": 16}, "ground_state": {"method": "r²SCAN", "program": "dft", "energy_above_hull_meV_per_atom": 0, "magnetic_order": "ferromagnetic"}, "notes_on_the_results": {"notes": ["The free electrons' plasma energy is 4.37 eV (3.9 across c and 5.2 along c). The plasmon is given for light polarised along c, where the crystal conducts best. That polarisation's ε₁ first rises through zero at 1.45 eV, but with an ε₂ of 8.5 that is too damped to count as a plasmon. The lowest zero that is sharp, or has little loss, is the plasmon at 16.41 eV.", "Up to 8 eV, the mean ε₂ of the transitions between bands has local peaks of 15 at 2.5 eV and 13 at 5.6 eV. For light polarised along c, the ε₂ of the transitions between bands is already over 1 at 0.3 eV, the lowest energy that is looked at, so no onset is given. A clear window, in which it stays under 1 just above the plasmon, is looked for only where the plasmon lies under 5 eV.", "At 633 nm, depending on the polarisation, it reflects 44% across c and 36% along c, a contrast of 8 points.", "Between 0.5 and 5 eV, a small sphere of it in water absorbs with its most prominent peak at 1.52 eV, where its cross-section for each volume is 10 μm² per μm³ and ε is 1.5 + 8.5i for the polarisation that absorbs most. By 5 eV that cross-section has risen further, to 33. The sphere's plasmon needs ε₁ near −3.5 and a small ε₂.", "From 5.00 eV to 5.81 eV, ε₁ is negative for one polarisation and positive for another, and that is the widest of several such stretches. But to count as hyperbolic it has to be larger in size than ε₂ in both, and no such range is 0.05 eV wide. Within that stretch it comes nearest at 5.60 eV, where ε is 2.0 + 14i across c and −1.4 + 9.3i along c.", "The remaining notes are on the crystal's structure and ground state.", "Learned potentials relaxed some other structures of this formula and put them higher, and DFT didn't calculate them, so one may still be lower."]}, "run_times": {"this_property": ["r²SCAN single point with independent-particle optics (5 atoms, 1,152 k-points, 48 empty bands, spin-polarised): 46 min on 4 vCPUs (AMD EPYC)."]}}